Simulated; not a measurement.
{"material": "Ba₀.₅Ca₀.₅ZrO₃/KTaO₃ on Ba₀.₅Ca₀.₅ZrO₃(001)", "family": "junctions of perovskite oxides", "design": {"substrate": "Ba0.5Ca0.5ZrO3", "face": "001", "first": "Ba0.5Ca0.5ZrO3", "second": "KTaO3"}, "junction": "Ba₀.₅Ca₀.₅ZrO₃/KTaO₃ on Ba₀.₅Ca₀.₅ZrO₃(001)", "structure": "perovskite", "substrate": "Ba₀.₅Ca₀.₅ZrO₃", "face": "(001)", "method": {"program": "dft", "version": "0.2.0 for most permittivities and relaxations of superlattices", "settings": "PAW at 520 eV. Each layer is relaxed in r²SCAN as a strained bulk crystal. Its band edges are those of a dielectric-dependent hybrid, which is PBE0 with its share of exact exchange set once to the inverse of the layer's electronic permittivity in r²SCAN. r²SCAN adds the shifts from a finer k-mesh and from spin–orbit coupling. The potentials at the atoms of an r²SCAN superlattice line up the two layers, whose middles are held while the interfaces relax, and the barriers are the mean of its two interfaces'."}, "check_against_measurements": {"summary": "The barrier for holes was compared with five measured junctions (Schafranek et al., 2011; Treske et al., 2015; Baniecki et al., 2017; Kim et al., 2019; Hoffmann et al., 2026), which are too few for a verdict. Two of the five are photoemission values that their authors think 0.3 and 0.4 eV too small, and two more junctions were left out since laboratories disagree. Its mean error was 0.58 eV in a value, more than the measured values' mean size of 0.34 eV, and 0.43 eV in a change between two junctions, which beats predicting no change (0.73 eV) only through one of the five. Two barriers calculated as 1.1 eV were measured as 0.16 and 0.30 eV, and one calculated as −0.54 eV as 0.15 eV. HSE06, which hadn't been chosen beforehand, did better on the same five, with 0.37 eV in a value and 0.16 eV in a change. The barrier for electrons did worse than predicting no change, with a mean error of 1.2 eV on six junctions, whose values were derived from valence offsets and gaps, or from tunnelling fits that their authors call underestimates (Kim et al., 2017 and 2019; Cho et al., 2021). Alloys and the gaps are unchecked.", "properties": {"barrier for holes": {"bar": "missed, with too few cases, an error in a change of 0.43 eV, against a bar of 0.35 and 0.73 for predicting no change, and an error in a value of 0.58 eV, against a bar of 0.17", "least_change_taken_as_resolved": "0.75 eV"}}, "failed": {"barrier for electrons": "an error in a change of 0.83 eV, against a bar of 0.13 and 0.27 for predicting no change"}}, "warnings": "An alloy is one small ordered cell, the interfaces are undoped, and the atoms don't vibrate. Whether a layer could be grown, or would relax its strain, separate or take another structure, is untested. Each bulk layer keeps a centre of inversion, so a ferroelectric is calculated unpolarised. The superlattice's free planes can polarise. In five junctions with a titanate, barring their moves in the plane changed the r²SCAN line-up by up to 0.05 eV. Relaxed in the DFT code's r²SCAN, eleven alloys' lattice constants lay from 0.1% below to 0.8% above the interpolated ones, so an alloy's strains can be out by that much. Two B cations in equal amounts are in rock-salt order, whose gap may be far from a random alloy's. The layers share an AO plane at one interface and a BO₂ plane at the other, and the barriers are the mean of the two. Those planes leave no charge even where the cations' valences differ, so any electron gas is left out.", "definitions": "The barrier for electrons is the second layer's conduction edge less the first's, and that for holes is the first's valence edge less the second's. Of the four methods, the last is the result, and the only one that the check against measurements speaks of. The substrate only sets the lattice in the plane. Strain is positive under tension, against a lattice that in an alloy is interpolated linearly between calculated ones.", "barriers_from_the_first_layer_into_the_second_eV": {"r²SCAN": {"electrons": -1.309, "holes": -0.289}, "HSE06": {"electrons": -1.327, "holes": -0.327}, "dielectric-dependent hybrid": {"electrons": -1.402, "holes": -0.494}, "that hybrid with spin–orbit coupling": {"electrons": -1.537, "holes": -0.489}}, "calculated_alignment": "straddling (type I)", "layers": [{"material": "Ba₀.₅Ca₀.₅ZrO₃", "is_an_ordered_model_of_an_alloy": true, "strains_along_the_cell_vectors_in_the_plane_percent": [0.0, 0.0], "principal_strains_in_the_plane_percent": [0.0, 0.0], "strain_along_the_growth_percent": 0.82, "mean_bonds_A": {"Zr–O": 2.107}, "mean_B_O_B_angles_degrees": {"in the plane": 156.4, "across the plane": 155.7}, "electronic_permittivity_r2scan": 4.39, "share_of_exact_exchange": 0.228, "orbitals_of_the_edges_r2scan": {"valence": {"O 2p": 0.991}, "conduction": {"O 2p": 0.032, "Zr 4d": 0.967}}, "gap_eV": {"r²SCAN": 4.011, "HSE06": 5.005, "dielectric-dependent hybrid": 5.558, "that hybrid with spin–orbit coupling": 5.555}, "structure_before_relaxing_A": {"symbols": ["O", "O", "O", "O", "O", "O", "O", "O", "O", "O", "O", "O", "Zr", "Zr", "Zr", "Zr", "Ba", "Ca", "Ba", "Ca"], "cell": [[5.809, 0.0, 0.0], [0.0, 5.809, 0.0], [0.0, 0.0, 8.215]], "positions": [[1.307025, 1.597475, -0.205379], [4.211525, 1.307025, 0.205379], [1.597475, 4.501975, -0.205379], [4.501975, 4.211525, 0.205379], [0.290444, 0.0, 2.05375], [2.614056, 2.9045, 2.05375], [1.307025, 1.597475, 4.312879], [4.211525, 1.307025, 3.902121], [1.597475, 4.501975, 4.312879], [4.501975, 4.211525, 3.902121], [-0.290444, 0.0, 6.16125], [3.194944, 2.9045, 6.16125], [0.0, 0.0, 0.0], [2.9045, 2.9045, 0.0], [0.0, 0.0, 4.1075], [2.9045, 2.9045, 4.1075], [2.9045, 0.0, 2.05375], [0.0, 2.9045, 2.05375], [2.9045, 0.0, 6.16125], [0.0, 2.9045, 6.16125]]}, "structure_after_relaxing_A": {"symbols": ["O", "O", "O", "O", "O", "O", "O", "O", "O", "O", "O", "O", "Zr", "Zr", "Zr", "Zr", "Ba", "Ca", "Ba", "Ca"], "cell": [[5.809, 0.0, 0.0], [0.0, 5.809, 0.0], [0.0, 0.0, 8.282108]], "positions": [[1.191501, 1.713078, 7.866074], [4.140334, 1.235813, 0.001243], [1.668666, 4.573187, 8.280864], [4.617499, 4.095922, 0.416034], [0.196374, 0.399529, 2.070527], [2.503555, 2.709875, 2.070527], [1.191501, 1.713078, 4.557087], [4.140334, 1.235813, 4.139811], [1.668666, 4.573187, 4.142297], [4.617499, 4.095922, 3.72502], [5.612626, -0.399529, 6.211581], [3.305445, 3.099125, 6.211581], [-0.0, -0.0, 0.0], [2.9045, 2.9045, 0.0], [-0.0, -0.0, 4.141054], [2.9045, 2.9045, 4.141054], [2.968113, -0.064253, 2.070527], [0.088815, 2.814548, 2.070527], [2.840887, 0.064253, 6.211581], [-0.088815, 2.994452, 6.211581]]}}, {"material": "KTaO₃", "is_an_ordered_model_of_an_alloy": false, "strains_along_the_cell_vectors_in_the_plane_percent": [2.94, 2.94], "principal_strains_in_the_plane_percent": [2.94, 2.94], "strain_along_the_growth_percent": -0.97, "mean_bonds_A": {"Ta–O": 2.028}, "mean_B_O_B_angles_degrees": {"in the plane": 180.0, "across the plane": 180.0}, "electronic_permittivity_r2scan": 5.01, "share_of_exact_exchange": 0.2, "orbitals_of_the_edges_r2scan": {"valence": {"O 2p": 1.0}, "conduction": {"Ta 5d": 1.0}}, "gap_eV": {"r²SCAN": 2.413, "HSE06": 3.351, "dielectric-dependent hybrid": 3.662, "that hybrid with spin–orbit coupling": 3.529}, "structure_before_relaxing_A": {"symbols": ["O", "O", "O", "O", "O", "O", "O", "O", "O", "O", "O", "O", "Ta", "Ta", "Ta", "Ta", "K", "K", "K", "K"], "cell": [[5.809, 0.0, 0.0], [0.0, 5.809, 0.0], [0.0, 0.0, 7.842384]], "positions": [[1.307025, 1.597475, -0.19607], [4.211525, 1.307025, 0.19607], [1.597475, 4.501975, -0.19607], [4.501975, 4.211525, 0.19607], [0.290435, 0.0, 1.960596], [2.614065, 2.9045, 1.960596], [1.307025, 1.597475, 4.117262], [4.211525, 1.307025, 3.725122], [1.597475, 4.501975, 4.117262], [4.501975, 4.211525, 3.725122], [-0.290435, 0.0, 5.881788], [3.194935, 2.9045, 5.881788], [0.0, 0.0, 0.0], [2.9045, 2.9045, 0.0], [0.0, 0.0, 3.921192], [2.9045, 2.9045, 3.921192], [2.9045, 0.0, 1.960596], [0.0, 2.9045, 1.960596], [2.9045, 0.0, 5.881788], [0.0, 2.9045, 5.881788]]}, "structure_after_relaxing_A": {"symbols": ["O", "O", "O", "O", "O", "O", "O", "O", "O", "O", "O", "O", "Ta", "Ta", "Ta", "Ta", "K", "K", "K", "K"], "cell": [[5.809, 0.0, 0.0], [0.0, 5.809, 0.0], [0.0, 0.0, 7.902779]], "positions": [[1.452368, 1.452132, 7.902939], [4.356868, 1.452368, -0.00016], [1.452132, 4.356632, 7.902939], [4.356632, 4.356868, -0.00016], [-0.000113, 8.2e-05, 1.975695], [2.904613, 2.904582, 1.975695], [1.452368, 1.452132, 3.951229], [4.356868, 1.452368, 3.95155], [1.452132, 4.356632, 3.951229], [4.356632, 4.356868, 3.95155], [5.809113, -8.2e-05, 5.927084], [2.904387, 2.904418, 5.927084], [0.0, 0.0, 0.0], [2.9045, 2.9045, 0.0], [0.0, 0.0, 3.951389], [2.9045, 2.9045, 3.951389], [2.904663, 0.000225, 1.975695], [-0.000163, 2.904725, 1.975695], [2.904337, -0.000225, 5.927084], [0.000163, 2.904275, 5.927084]]}}], "superlattice": {"thicknesses_A": {"Ba₀.₅Ca₀.₅ZrO₃": 22.8, "KTaO₃": 25.7}, "atoms_held": [1, 3, 6, 8, 11, 14, 17, 20, 23, 26, 29, 31, 34, 36, 39, 42, 45, 48, 51, 53, 56, 59, 63, 66, 70, 73, 76, 79, 82, 85, 89, 92, 95, 98, 102, 105, 108, 111, 115, 118], "structure_before_relaxing_A": {"symbols": ["O", "O", "O", "O", "O", "O", "O", "O", "O", "O", "O", "O", "O", "O", "O", "O", "O", "O", "O", "O", "O", "O", "O", "O", "O", "O", "O", "O", "O", "O", "O", "O", "O", "Zr", "Zr", "Zr", "Zr", "Zr", "Zr", "Zr", "Zr", "Zr", "Zr", "Zr", "Ba", "Ba", "Ba", "Ca", "Ca", "Ca", "Ba", "Ba", "Ca", "Ca", "Ca", "O", "O", "O", "O", "O", "O", "O", "O", "O", "O", "O", "O", "O", "O", "O", "O", "O", "O", "O", "O", "O", "O", "O", "O", "O", "O", "O", "O", "O", "O", "O", "O", "O", "O", "O", "O", "O", "O", "O", "Ta", "Ta", "Ta", "Ta", "Ta", "Ta", "Ta", "Ta", "Ta", "Ta", "Ta", "Ta", "Ta", "K", "K", "K", "K", "K", "K", "K", "K", "K", "K", "K", "K", "K"], "cell": [[5.809, 0.0, 0.0], [0.0, 5.809, 0.0], [0.0, 0.0, 48.459829]], "positions": [[1.191501, 1.713078, 48.043795], [1.191501, 1.713078, 7.866074], [1.191501, 1.713078, 16.148182], [4.140334, 1.235813, 8.283351], [4.140334, 1.235813, 16.565459], [1.668666, 4.573187, 48.458585], [1.668666, 4.573187, 8.280864], [1.668666, 4.573187, 16.562972], [4.617499, 4.095922, 8.698142], [4.617499, 4.095922, 16.98025], [0.196374, 0.399529, 2.070527], [0.196374, 0.399529, 10.352635], [0.196374, 0.399529, 18.634743], [2.503555, 2.709875, 2.070527], [2.503555, 2.709875, 10.352635], [2.503555, 2.709875, 18.634743], [1.191501, 1.713078, 4.557087], [1.191501, 1.713078, 12.839195], [1.191501, 1.713078, 21.121303], [4.140334, 1.235813, 4.139811], [4.140334, 1.235813, 12.421919], [4.140334, 1.235813, 20.704027], [1.668666, 4.573187, 4.142297], [1.668666, 4.573187, 12.424405], [1.668666, 4.573187, 20.706513], [4.617499, 4.095922, 3.72502], [4.617499, 4.095922, 12.007128], [4.617499, 4.095922, 20.289236], [5.612626, 5.409471, 6.211581], [5.612626, 5.409471, 14.493689], [3.305445, 3.099125, 6.211581], [3.305445, 3.099125, 14.493689], [3.305445, 3.099125, 22.775797], [0.0, 0.0, 0.0], [0.0, 0.0, 8.282108], [0.0, 0.0, 16.564216], [2.9045, 2.9045, 8.282108], [2.9045, 2.9045, 16.564216], [0.0, 0.0, 4.141054], [0.0, 0.0, 12.423162], [0.0, 0.0, 20.70527], [2.9045, 2.9045, 4.141054], [2.9045, 2.9045, 12.423162], [2.9045, 2.9045, 20.70527], [2.968113, 5.744747, 2.070527], [2.968113, 5.744747, 10.352635], [2.968113, 5.744747, 18.634743], [0.088815, 2.814548, 2.070527], [0.088815, 2.814548, 10.352635], [0.088815, 2.814548, 18.634743], [2.840887, 0.064253, 6.211581], [2.840887, 0.064253, 14.493689], [5.720185, 2.994452, 6.211581], [5.720185, 2.994452, 14.493689], [5.720185, 2.994452, 22.775797], [1.452368, 1.452132, 24.751652], [1.452368, 1.452132, 32.654431], [1.452368, 1.452132, 40.55721], [4.356868, 1.452368, 24.751332], [4.356868, 1.452368, 32.654111], [4.356868, 1.452368, 40.55689], [4.356868, 1.452368, 48.459669], [1.452132, 4.356632, 24.751652], [1.452132, 4.356632, 32.654431], [1.452132, 4.356632, 40.55721], [4.356632, 4.356868, 24.751332], [4.356632, 4.356868, 32.654111], [4.356632, 4.356868, 40.55689], [4.356632, 4.356868, 48.459669], [5.808887, 8.2e-05, 26.727187], [5.808887, 8.2e-05, 34.629966], [5.808887, 8.2e-05, 42.532745], [2.904613, 2.904582, 26.727187], [2.904613, 2.904582, 34.629966], [2.904613, 2.904582, 42.532745], [1.452368, 1.452132, 28.702721], [1.452368, 1.452132, 36.6055], [1.452368, 1.452132, 44.508279], [4.356868, 1.452368, 28.703042], [4.356868, 1.452368, 36.605821], [4.356868, 1.452368, 44.5086], [1.452132, 4.356632, 28.702721], [1.452132, 4.356632, 36.6055], [1.452132, 4.356632, 44.508279], [4.356632, 4.356868, 28.703042], [4.356632, 4.356868, 36.605821], [4.356632, 4.356868, 44.5086], [0.000113, 5.808918, 22.775797], [0.000113, 5.808918, 30.678576], [0.000113, 5.808918, 38.581355], [0.000113, 5.808918, 46.484134], [2.904387, 2.904418, 30.678576], [2.904387, 2.904418, 38.581355], [2.904387, 2.904418, 46.484134], [0.0, 0.0, 24.751492], [0.0, 0.0, 32.654271], [0.0, 0.0, 40.55705], [2.9045, 2.9045, 24.751492], [2.9045, 2.9045, 32.654271], [2.9045, 2.9045, 40.55705], [2.9045, 2.9045, 0.0], [0.0, 0.0, 28.702881], [0.0, 0.0, 36.60566], [0.0, 0.0, 44.508439], [2.9045, 2.9045, 28.702881], [2.9045, 2.9045, 36.60566], [2.9045, 2.9045, 44.508439], [2.904663, 0.000225, 26.727187], [2.904663, 0.000225, 34.629966], [2.904663, 0.000225, 42.532745], [5.808837, 2.904725, 26.727187], [5.808837, 2.904725, 34.629966], [5.808837, 2.904725, 42.532745], [2.904337, 5.808775, 22.775797], [2.904337, 5.808775, 30.678576], [2.904337, 5.808775, 38.581355], [2.904337, 5.808775, 46.484134], [0.000163, 2.904275, 30.678576], [0.000163, 2.904275, 38.581355], [0.000163, 2.904275, 46.484134]]}, "structure_after_relaxing_A": {"symbols": ["O", "O", "O", "O", "O", "O", "O", "O", "O", "O", "O", "O", "O", "O", "O", "O", "O", "O", "O", "O", "O", "O", "O", "O", "O", "O", "O", "O", "O", "O", "O", "O", "O", "Zr", "Zr", "Zr", "Zr", "Zr", "Zr", "Zr", "Zr", "Zr", "Zr", "Zr", "Ba", "Ba", "Ba", "Ca", "Ca", "Ca", "Ba", "Ba", "Ca", "Ca", "Ca", "O", "O", "O", "O", "O", "O", "O", "O", "O", "O", "O", "O", "O", "O", "O", "O", "O", "O", "O", "O", "O", "O", "O", "O", "O", "O", "O", "O", "O", "O", "O", "O", "O", "O", "O", "O", "O", "O", "O", "Ta", "Ta", "Ta", "Ta", "Ta", "Ta", "Ta", "Ta", "Ta", "Ta", "Ta", "Ta", "Ta", "K", "K", "K", "K", "K", "K", "K", "K", "K", "K", "K", "K", "K"], "cell": [[5.809, 0.0, 0.0], [0.0, 5.809, 0.0], [0.0, 0.0, 48.459829]], "positions": [[1.535871, 1.453288, 48.401226], [1.191501, 1.713078, 7.866074], [1.198492, 1.709979, 16.146935], [4.140334, 1.235813, 8.283351], [4.132421, 1.238244, 16.55944], [1.439219, 4.270897, 48.606497], [1.668666, 4.573187, 8.280864], [1.669258, 4.58382, 16.575541], [4.617499, 4.095922, 8.698142], [4.611645, 4.105658, 17.018567], [0.156994, 0.339703, 2.082658], [0.196374, 0.399529, 10.352635], [0.16127, 0.419886, 18.654051], [2.615781, 2.765993, 2.039974], [2.503555, 2.709875, 10.352635], [2.50741, 2.71938, 18.655981], [1.205918, 1.706529, 4.504186], [1.191501, 1.713078, 12.839195], [1.077332, 1.826461, 21.076017], [4.133337, 1.205622, 4.141937], [4.140334, 1.235813, 12.421919], [4.121271, 1.303232, 20.727648], [1.702409, 4.578543, 4.141614], [1.668666, 4.573187, 12.424405], [1.611763, 4.598548, 20.659063], [4.665874, 4.049274, 3.721911], [4.617499, 4.095922, 12.007128], [4.586764, 4.125598, 20.461078], [5.618809, 5.402282, 6.209516], [5.612626, 5.409471, 14.493689], [3.311988, 3.094966, 6.202609], [3.305445, 3.099125, 14.493689], [3.166544, 3.043626, 22.836924], [0.008041, -0.038273, 0.026239], [0.0, 0.0, 8.282108], [-0.005072, 0.010325, 16.57338], [2.9045, 2.9045, 8.282108], [2.89969, 2.911147, 16.572877], [-0.006612, -0.025323, 4.140561], [0.0, 0.0, 12.423162], [-0.01056, 0.060296, 20.717486], [2.924766, 2.90738, 4.140481], [2.9045, 2.9045, 12.423162], [2.824449, 2.910012, 20.719931], [2.924003, 5.772428, 2.047425], [2.968113, 5.744747, 10.352635], [2.966605, 5.757486, 18.664402], [0.082158, 2.768715, 1.982351], [0.088815, 2.814548, 10.352635], [0.066151, 2.848125, 18.749508], [2.837523, 0.066668, 6.211584], [2.840887, 0.064253, 14.493689], [5.72728, 2.986454, 6.185584], [5.720185, 2.994452, 14.493689], [5.550764, 3.065244, 22.631907], [1.454669, 1.498743, 24.60985], [1.452368, 1.452132, 32.654431], [1.482025, 1.4791, 40.551546], [4.421615, 1.451789, 24.679005], [4.356868, 1.452368, 32.654111], [4.321417, 1.480112, 40.557467], [4.355956, 1.552794, 48.627855], [1.444452, 4.301078, 24.7301], [1.452132, 4.356632, 32.654431], [1.419621, 4.381951, 40.559409], [4.369768, 4.386091, 24.856445], [4.356632, 4.356868, 32.654111], [4.384972, 4.382218, 40.563813], [4.325085, 4.295823, 48.737062], [5.887303, 0.030034, 26.724853], [5.808887, 8.2e-05, 34.629966], [5.812931, 0.064241, 42.5208], [2.928972, 2.851675, 26.711387], [2.904613, 2.904582, 34.629966], [2.88976, 2.941225, 42.535564], [1.478026, 1.478831, 28.715867], [1.452368, 1.452132, 36.6055], [1.487199, 1.482706, 44.531165], [4.381697, 1.41425, 28.698064], [4.356868, 1.452368, 36.605821], [4.311863, 1.478741, 44.499605], [1.482132, 4.316121, 28.688369], [1.452132, 4.356632, 36.6055], [1.416951, 4.377109, 44.506312], [4.383629, 4.385802, 28.674089], [4.356632, 4.356868, 36.605821], [4.379706, 4.370242, 44.468878], [-0.07162, 5.528719, 22.818638], [0.023587, 5.800045, 30.672703], [0.000113, 5.808918, 38.581355], [-0.064029, 5.827413, 46.431958], [2.93405, 2.906691, 30.671706], [2.904387, 2.904418, 38.581355], [2.946228, 2.98184, 46.505716], [-0.172069, -0.010259, 24.738688], [0.0, 0.0, 32.654271], [-0.000975, -0.164616, 40.56251], [2.73864, 2.916578, 24.730712], [2.9045, 2.9045, 32.654271], [2.901883, 2.740704, 40.559818], [2.889379, 2.854838, 0.022151], [-0.164318, -0.000712, 28.692166], [0.0, 0.0, 36.60566], [-0.010836, -0.176734, 44.501379], [2.737977, 2.896029, 28.694897], [2.9045, 2.9045, 36.60566], [2.90361, 2.744558, 44.50256], [2.809044, 0.000358, 26.727597], [2.904663, 0.000225, 34.629966], [2.898175, -0.08786, 42.526509], [5.719267, 2.895182, 26.733617], [5.808837, 2.904725, 34.629966], [5.807775, 2.807884, 42.528632], [2.813443, 5.840877, 22.763917], [2.860432, 5.804653, 30.690179], [2.904337, 5.808775, 38.581355], [2.89656, 5.7482, 46.461304], [-0.045725, 2.904463, 30.689818], [0.000163, 2.904275, 38.581355], [-0.004232, 2.834574, 46.477709]]}}, "run_times": ["r²SCAN relaxation of a strained layer in the DFT code, 4 runs (20 atoms): 30 to 86 s each on 16 vCPUs (AMD EPYC, Intel Xeon).", "r²SCAN bands and permittivity of a strained layer in the DFT code, 2 runs (20 atoms): 75 to 129 s each on 16 vCPUs (Intel Xeon).", "r²SCAN, HSE06, dielectric-dependent hybrid and spin–orbit levels of a strained layer in the DFT code, 2 runs (20 atoms): 153 to 415 s each on 16 vCPUs (AMD EPYC, Intel Xeon).", "r²SCAN relaxation of the superlattice (120 atoms): 363 s on 16 vCPUs (Intel Xeon)."]}